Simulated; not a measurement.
{"formula": "TlIBr3", "space_group": "P-1", "property": "Bader charges", "method": {"name": "r²SCAN+rVV10, with Bader's analysis of the density", "program": "our DFT code", "known_error": "In our tests on over 100 crystals, our DFT code's and VASP's mean charges of an element differed by 0.01 e in the median, and by about 0.3 e at most, in perchlorates, where our DFT code's match a calculation with all the electrons."}, "notes": ["Sites are numbered by element in the order of the structure's list, and are given only where an element's atoms differ by 0.05 e or more.", "A Bader charge is not an oxidation state: in a salt it's usually smaller, and in an alloy it also counts how the atoms share the space.", "Our own script averages the atoms' charges, and gives any maximum of the density on a bond between two like atoms of a non-metal or metalloid to those atoms.", "The values leave out spin–orbit coupling."], "caution": "The crystal's structure or ground state is in some doubt; see the notes after the results.", "structure": {"cell": {"a": 5.461, "b": 8.1, "c": 8.997, "alpha": 120.5, "beta": 100.23, "gamma": 87.44}, "sites": [["Tl", "2i", 0.2436, 0.1534, 0.3468], ["I", "2i", 0.2612, 0.397, 0.8536], ["Br", "2i", 0.2091, 0.1446, 0.9586], ["Br", "2i", 0.2057, 0.7884, 0.4161], ["Br", "2i", 0.2725, 0.6037, 0.7003]], "relaxed_in": "r²SCAN+rVV10", "starting_structure": "a calculated one from the Alexandria database"}, "values": {"mean_charges_e": {"Tl": 0.72, "I": 0.54, "Br": -0.42}, "charges_of_unlike_sites_e": {"Br1": -0.4, "Br2": -0.5, "Br3": -0.36}, "mean_basin_volumes_Å3": {"Tl": 30.9, "I": 32.8, "Br": 34.9}}, "ground_state": {"method": "r²SCAN+rVV10", "program": "our DFT code", "energy_above_hull_meV_per_atom": 81, "magnetic_order": "none"}, "notes_on_the_results": {"notes": ["The remaining notes are on the crystal's structure and ground state.", "The crystal's relaxation moved far from the starting structure.", "At its size, the gap in r²SCAN+rVV10 is typically 20 to 40% too narrow, by our tests, and can be under half the real one."]}, "run_times": {"this_property": ["Our DFT code, r²SCAN+rVV10 single point with Bader charges (10 atoms, 140 k-points): 17 s on 16 vCPUs (Intel Xeon)."]}}